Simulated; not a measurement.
{"title": "CH₃* + H* → CH₄(g), at the two atoms of one dimer (Ge–CH₃ and Ge–H) on otherwise Cl-covered Ge(001)-2×1", "sort": "recombinative desorption", "process": "epitaxy on Ge from the vapour, or its doping, pretreatment or contamination", "equation": "CH₃* + H* → CH₄(g)", "surface": "Cl-covered Ge(001)-2×1: rows of dimers, eight to a cell. Each dangling bond bears Cl, except at the reacting site. The site is the two atoms of one dimer (Ge and Ge), of which the first bears CH₃ and the second H. In the equation, * marks a group on the surface.", "series": [{"series": "recombinative desorption, as the reaction changes (crystal: Ge; face: (001)-2×1; cover of the other sites: Cl; site: the two atoms of one dimer)", "what_changes": "the reaction", "here": "CH₃* + H* → CH₄(g), at the two atoms of one dimer (Ge–CH₃ and Ge–H)"}, {"series": "recombinative desorption, as the crystal changes (reaction: CH₃* + H* → CH₄(g); face: (001)-2×1; cover of the other sites: Cl; site: the two atoms of one dimer)", "what_changes": "the crystal", "here": "Ge, at the two atoms of one dimer (Ge–CH₃ and Ge–H)"}, {"series": "recombinative desorption, as the cover of the other sites changes (reaction: CH₃* + H* → CH₄(g); crystal: Ge; face: (001)-2×1; at the two atoms of one dimer (Ge–CH₃ and Ge–H))", "what_changes": "the cover of the other sites", "here": "Cl"}, {"series": "recombinative desorption, as the site's atoms change (reaction: CH₃* + H* → CH₄(g); crystal: Ge; face: (001)-2×1; cover of the other sites: Cl; site: the two atoms of one dimer)", "what_changes": "the site's atoms", "here": "at the two atoms of one dimer (Ge–CH₃ and Ge–H)"}], "method": {"slab": "The slab has 7 atomic layers, and was built at the bulk's r²SCAN+rVV10 lattice constants. Its lowest two layers are held, as is the underside's ending of H. The top's reconstruction and cover were chosen, and weren't tested against others. For this record DFT relaxed all but the 64 held atoms of the slab's 163 (Ge₁₁₂CH₃₆Cl₁₄), in a periodic cell of 16.00 by 16.00 Å at 90° (2.56 nm²) that is 25 Å high.", "dft": "Plane-wave PAW DFT in our DFT code, with a cutoff of 510 eV (around which the plane waves fade out), the single k-point (0.25, 0.25), Gaussian smearing of 0.02 eV and a dipole correction. Each gas is one molecule in a box, at the same cutoff. Structures were converged on r²SCAN+rVV10's own forces, to 0.03 eV/Å unless a doubt says otherwise, by our optimiser, in which a learned potential only chooses the next point. Each energy is then a single point with a search for lower electronic states, magnetic ones included. The values in HSE06-D3(BJ), rev-vdW-DF2 and RPBE are such single points on r²SCAN+rVV10's structures, and not those methods' own minima or saddles. RPBE has no dispersion term, so can put a state that dispersion binds, as it does a large adsorbed molecule, far too high. The values on a finer k-mesh are single points on the same structures. VASP 6.6.1 repeated r²SCAN+rVV10's single points, with its own PAW datasets and a cutoff of 600 eV.", "search": "Paths were searched with the potential PET-MAD (PET-MAD-S 1.6, learned from r²SCAN without spin), with D3(BJ) added. From 2 choices of reacting atoms it relaxed 194 poses with the bonds half made, tried to climb from 7 of them to saddles, and drove the bonds from 20 other starts, and found 26 paths, repeats included. One of the lowest paths was then tried in DFT. Each saddle has a negative curvature in DFT, and was followed down on both sides. A lower path, or another reaction altogether, may exist.", "clusters": "A value “on a cluster” is the slab's in HSE06-D3(BJ), plus the named method's less HSE06-D3(BJ)'s on CH16Ge9, which is cut from each structure around the reacting atoms, with H on its 12 cut bonds. A gas is its own cluster. Those runs are our DFT code's, all-electron and scalar-relativistic, with the functionals in x2c-TZVPPall with added diffuse functions, and with no counterpoise correction. Whatever the cluster leaves out, such as most of a molecule's binding by dispersion, stays the hybrid's. As a test of the cut, the change from r²SCAN+rVV10 to HSE06-D3(BJ) in the barrier differs by 0.00 eV between cluster and slab, or 0% of that value.", "zero_point_terms": "They are harmonic, from the vibrations of 11 atoms at and around the reacting bonds, with all the others held. Each is for r²SCAN+rVV10's own states, and needn't suit a method whose value is between others.", "warnings": "The optimiser's points go through the program's interface for dynamics, which can warn of a trajectory's energy whenever the search jumps to an unrelated structure. A real change of electronic state at a given structure shows against its single point, and is then listed as a doubt."}, "known_errors": ["This sort of step missed our check against measurements. Against 6 measured barriers to the desorption of H₂ from Si, Ge and diamond, and of HCl and HBr from Ge, with zero-point terms added and the lowest of our mechanisms for each, r²SCAN+rVV10 was off by 0.33 eV on average (15% of their mean size), and too high in 4. On the same structures the error was 0.34 eV (15%) in HSE06-D3(BJ), 0.43 eV (19%) in rev-vdW-DF2, 0.49 eV (21%) in RPBE. Of 8 differences over 0.3 eV between those cases, r²SCAN+rVV10 had the right sign in 8, and was off by 0.63 eV (39%) on average. Most of the references rest on desorption peaks with an assumed prefactor, and are uncertain by about 15%. The largest misses, on diamond, are each for one mechanism. ", "In 94 random steps of this kind, a second search with two to four times the tries found a path more than 0.1 eV lower, or one with no barrier, in 6, where barriers averaged 1.0 eV. Six slower ones hadn't ended, and neither search can find a mechanism that wasn't among its routes.", "On our structures, mostly of non-metals, VASP's single points repeated 133 of r²SCAN+rVV10's barriers to 0.008 eV on average (1% of their mean size), and 159 reaction energies to 0.012 eV (1%). A finer k-mesh moved such values by under 0.01 eV on average (under 1%), and by 0.17 eV at most.", "Energies are electronic ones, extrapolated to no smearing, with no zero-point, thermal or entropy terms and no spin–orbit coupling. They hold for this slab and coverage, and the slab's size wasn't varied for this case."], "reacting_bonds": {"site_and_mechanism": "the two groups join and leave", "bonds_to_form": ["C160–H159"], "bonds_to_break": ["Ge11–C160", "Ge12–H159"], "pairs_that_the_search_drew_together": ["Ge11–H159"]}, "outcome": "One saddle was found on the path.", "values": [{"quantity": "barrier", "definition": "The energy of the saddle less that of the path's start.", "eV": {"r²SCAN+rVV10": 2.36, "HSE06-D3(BJ)": 2.41, "rev-vdW-DF2": 2.09, "RPBE": 2.14, "ωB97M-V on a cluster": 2.7, "r²SCAN+rVV10 on a finer k-mesh": 2.36, "r²SCAN+rVV10 in VASP": 2.34}, "agreement": "The slab's 3 methods with dispersion span 0.32 eV, or 14% of r²SCAN+rVV10's value.", "zero_point_term_to_add_eV": {"r²SCAN+rVV10": -0.11}}, {"quantity": "reverse barrier", "definition": "The energy of the saddle less that of the path's end.", "eV": {"r²SCAN+rVV10": 1.41, "HSE06-D3(BJ)": 1.53, "rev-vdW-DF2": 1.54, "RPBE": 1.62, "ωB97M-V on a cluster": 1.73, "r²SCAN+rVV10 on a finer k-mesh": 1.41, "r²SCAN+rVV10 in VASP": 1.4}, "agreement": "The slab's 3 methods with dispersion span 0.13 eV, or 9% of r²SCAN+rVV10's value.", "zero_point_term_to_add_eV": {"r²SCAN+rVV10": -0.14}}, {"quantity": "reaction energy", "definition": "The energy of the products apart less that of the surface before the step. It's negative where the step releases energy. The surface after is the lowest of 3 relaxed forms.", "eV": {"r²SCAN+rVV10": 1.16, "HSE06-D3(BJ)": 1.14, "rev-vdW-DF2": 0.74, "RPBE": 0.38, "ωB97M-V on a cluster": 1.23, "r²SCAN+rVV10 on a finer k-mesh": 1.16, "r²SCAN+rVV10 in VASP": 1.16}, "agreement": "The slab's 3 methods with dispersion agree on the sign, and span 0.42 eV, or 36% of r²SCAN+rVV10's value. RPBE, without dispersion, has the same sign as r²SCAN+rVV10.", "zero_point_term_to_add_eV": {"r²SCAN+rVV10": 0.01}}, {"quantity": "reaction energy before anything leaves", "definition": "The energy of the path's end less that of the surface before the step.", "eV": {"r²SCAN+rVV10": 0.9, "HSE06-D3(BJ)": 0.83, "rev-vdW-DF2": 0.51, "RPBE": 0.5, "ωB97M-V on a cluster": 0.91, "r²SCAN+rVV10 on a finer k-mesh": 0.9, "r²SCAN+rVV10 in VASP": 0.9}, "agreement": "The slab's 3 methods with dispersion agree on the sign, and span 0.39 eV, or 43% of r²SCAN+rVV10's value. RPBE, without dispersion, has the same sign as r²SCAN+rVV10.", "zero_point_term_to_add_eV": {"r²SCAN+rVV10": 0.04}}, {"quantity": "desorption energy of what leaves", "definition": "The energy of the products apart less that of the path's end. It includes the surface's relaxation afterwards, and no barrier to it was searched for.", "eV": {"r²SCAN+rVV10": 0.25, "HSE06-D3(BJ)": 0.31, "rev-vdW-DF2": 0.23, "RPBE": -0.11, "ωB97M-V on a cluster": 0.31, "r²SCAN+rVV10 on a finer k-mesh": 0.25, "r²SCAN+rVV10 in VASP": 0.26}, "agreement": "The slab's 3 methods with dispersion agree on the sign, and span 0.08 eV, or 32% of r²SCAN+rVV10's value. RPBE, without dispersion, has the opposite sign to r²SCAN+rVV10.", "zero_point_term_to_add_eV": {"r²SCAN+rVV10": -0.02}}], "rate_constants": {"about": "log₁₀ of rates in s⁻¹ over one saddle at one site, by harmonic transition-state theory. Each takes its method's energies, and r²SCAN+rVV10's quantum vibrations of the atoms that the zero-point terms cover, with those under 50 cm⁻¹ raised to that. The spread is that of the methods with dispersion. It isn't the whole error, since tunnelling, other paths, anharmonic motion and the other atoms' entropy are left out. None is given where a barrier is too low for the theory, or from a molecule that the method binds by under 3kT. They haven't been checked against measurements, and aren't rates of growth or etching.", "tables": [{"of": "From the path's start over the saddle.", "rates": [{"celsius": 300, "log10_per_second": {"r²SCAN+rVV10": -6.3, "HSE06-D3(BJ)": -6.8, "rev-vdW-DF2": -4.0, "RPBE": -4.4, "ωB97M-V on a cluster": -9.3}, "spread_in_decades": 5.3}, {"celsius": 400, "log10_per_second": {"r²SCAN+rVV10": -3.3, "HSE06-D3(BJ)": -3.7, "rev-vdW-DF2": -1.3, "RPBE": -1.7, "ωB97M-V on a cluster": -5.9}, "spread_in_decades": 4.6}, {"celsius": 500, "log10_per_second": {"r²SCAN+rVV10": -1.1, "HSE06-D3(BJ)": -1.4, "rev-vdW-DF2": 0.6, "RPBE": 0.3, "ωB97M-V on a cluster": -3.3}, "spread_in_decades": 3.9}]}, {"of": "Backwards from the path's end over the saddle. The molecule can desorb instead, so this doesn't rank gases by how readily they react.", "rates": [{"celsius": 300, "log10_per_second": {"r²SCAN+rVV10": -0.2, "HSE06-D3(BJ)": -1.2, "rev-vdW-DF2": -1.4, "RPBE": null, "ωB97M-V on a cluster": -3.0}, "spread_in_decades": 2.8}, {"celsius": 400, "log10_per_second": {"r²SCAN+rVV10": 1.4, "HSE06-D3(BJ)": 0.6, "rev-vdW-DF2": 0.4, "RPBE": null, "ωB97M-V on a cluster": -1.0}, "spread_in_decades": 2.4}, {"celsius": 500, "log10_per_second": {"r²SCAN+rVV10": 2.7, "HSE06-D3(BJ)": 1.9, "rev-vdW-DF2": 1.8, "RPBE": null, "ωB97M-V on a cluster": 0.6}, "spread_in_decades": 2.1}]}]}, "states": {"about": "All of these are r²SCAN+rVV10's, unless a key names another method. An atom's number is its place in the cell, and a bonded neighbour is any atom within about 1.3 times the sum of the covalent radii, which at a saddle can be a mere contact. Energies count from the surface before the step, with any arriving gas far away. An imaginary wavenumber is from DFT's curvature along a direction that the optimiser's model gave, so its size is a lower limit. Stiff vibrations are the harmonic ones above 1300 cm⁻¹, of the atoms around the reacting bonds alone. Bader's charges are left out where their basins were doubtful, and on a slab with covalent bonds between like atoms, where their signs can mislead. Löwdin's are on another scale, and are too positive by the electrons that their orbitals miss, as their mean shows. A slab's gap and edges are those of the whole thin slab at its k-points, surface states and underside included, so they aren't the material's own. Those points omit Γ, so they can overstate even the slab's gap, and serve only to compare states. Where a molecule has no bound empty level, its LUMO is a state of its box. The dipole is the whole cell's, and is positive where its positive end is on top.", "in_order": [{"state": "the surface before the step", "is": "a minimum", "energy_eV": 0.0, "lengths_Å": {"C160–H159": 3.86, "Ge11–C160": 1.96, "Ge12–H159": 1.53, "Ge11–H159": 3.38}, "stiff_vibrations_per_cm": [1437, 1448, 2088, 3047, 3145, 3150], "bonded_neighbours_Å": {"Ge11": "C160 1.96, Ge23 2.45, Ge27 2.46, Ge12 2.51", "Ge12": "H159 1.53, Ge28 2.44, Ge24 2.45, Ge11 2.51", "H159": "Ge12 1.53", "C160": "H161 1.09, H163 1.09, H162 1.09, Ge11 1.96"}, "loewdin_charges_e": {"Ge11": 0.32, "Ge12": 0.11, "H159": 0.01, "C160": -0.66, "mean of all atoms": 0.03}, "gap_eV": {"r²SCAN+rVV10": 1.75, "HSE06-D3(BJ)": 2.15}, "band_edges_from_the_vacuum_eV": {"r²SCAN+rVV10": {"highest_filled": -6.41, "lowest_empty": -4.66}, "HSE06-D3(BJ)": {"highest_filled": -6.66, "lowest_empty": -4.51}}, "dipole_e_Å": -1.76}, {"state": "the path's start", "is": "a minimum", "energy_eV": -0.04, "lengths_Å": {"C160–H159": 3.81, "Ge11–C160": 1.95, "Ge12–H159": 1.53, "Ge11–H159": 3.38}, "stiff_vibrations_per_cm": [1439, 1447, 2091, 3038, 3138, 3143], "bonded_neighbours_Å": {"Ge11": "C160 1.95, Ge23 2.45, Ge27 2.45, Ge12 2.50", "Ge12": "H159 1.53, Ge28 2.44, Ge24 2.44, Ge11 2.50", "H159": "Ge12 1.53", "C160": "H162 1.09, H161 1.09, H163 1.09, Ge11 1.95"}, "loewdin_charges_e": {"Ge11": 0.33, "Ge12": 0.11, "H159": 0.02, "C160": -0.66, "mean of all atoms": 0.03}, "gap_eV": {"r²SCAN+rVV10": 1.75, "HSE06-D3(BJ)": 2.15}, "dipole_e_Å": -1.77}, {"state": "the saddle", "is": "a saddle", "energy_eV": 2.31, "lengths_Å": {"C160–H159": 1.51, "Ge11–C160": 2.16, "Ge12–H159": 1.91, "Ge11–H159": 1.79}, "angles_deg": {"Ge11–C160–H159": 55, "Ge12–H159–C160": 170}, "imaginary_wavenumber_per_cm": 1309, "stiff_vibrations_per_cm": [1333, 1417, 1451, 3009, 3088, 3145], "bonded_neighbours_Å": {"Ge11": "H159 1.79, C160 2.16, Ge23 2.45, Ge27 2.45, Ge12 2.60", "Ge12": "H159 1.91, Ge28 2.49, Ge24 2.49, Ge11 2.60", "H159": "Ge11 1.79, Ge12 1.91", "C160": "H162 1.09, H161 1.09, H163 1.10, Ge11 2.16"}, "loewdin_charges_e": {"Ge11": 0.28, "Ge12": -0.08, "H159": 0.2, "C160": -0.65, "mean of all atoms": 0.03}, "gap_eV": {"r²SCAN+rVV10": 1.74, "HSE06-D3(BJ)": 2.12}, "dipole_e_Å": -1.71}, {"state": "the path's end", "is": "a minimum", "energy_eV": 0.9, "lengths_Å": {"C160–H159": 1.09, "Ge11–C160": 3.06, "Ge12–H159": 3.37, "Ge11–H159": 2.6}, "stiff_vibrations_per_cm": [1315, 1339, 1533, 1540, 2991, 3071, 3116, 3166], "bonded_neighbours_Å": {"Ge11": "Ge23 2.44, Ge27 2.44, Ge12 2.55", "Ge12": "Ge28 2.53, Ge24 2.53, Ge11 2.55", "H159": "C160 1.09", "C160": "H162 1.09, H161 1.09, H163 1.09, H159 1.09"}, "loewdin_charges_e": {"Ge11": 0.27, "Ge12": 0.0, "H159": 0.19, "C160": -0.62, "mean of all atoms": 0.03}, "gap_eV": {"r²SCAN+rVV10": 1.32, "HSE06-D3(BJ)": 1.73}, "dipole_e_Å": -1.78}, {"state": "the surface after the step", "is": "a minimum", "bonded_neighbours_Å": {"Ge11": "Ge12 2.53, Ge23 2.53, Ge27 2.53", "Ge12": "Ge28 2.44, Ge24 2.44, Ge11 2.53"}, "loewdin_charges_e": {"Ge11": 0.01, "Ge12": 0.26, "mean of all atoms": 0.03}, "gap_eV": {"r²SCAN+rVV10": 1.1, "HSE06-D3(BJ)": 1.51}, "band_edges_from_the_vacuum_eV": {"r²SCAN+rVV10": {"highest_filled": -6.46, "lowest_empty": -5.36}, "HSE06-D3(BJ)": {"highest_filled": -6.7, "lowest_empty": -5.19}}, "dipole_e_Å": -1.9}, {"state": "the leaving gas", "is": "a molecule of CH₄", "lengths_Å": {"C160–H159": 1.09}, "bonded_neighbours_Å": {"H159": "C160 1.09", "C160": "H161 1.09, H159 1.09, H162 1.09, H163 1.09"}, "loewdin_charges_e": {"H159": 0.21, "C160": -0.65, "mean of all atoms": 0.04}, "homo_lumo_gap_eV": {"r²SCAN+rVV10": 9.74, "HSE06-D3(BJ)": 10.18}}]}, "structures": {"about": "Positions in Å of the reacting groups and the atoms that hold them, with the vacuum along +z. The slab is periodic in its plane, so two bonded atoms may be printed a cell apart. The minima and saddles are r²SCAN+rVV10's.", "the path's start": "Ge11 8.74 8.00 15.44; Ge12 11.24 8.00 15.38; Ge23 8.11 6.05 14.09; Ge24 11.89 6.04 14.08; Ge27 8.11 9.95 14.09; Ge28 11.89 9.96 14.08; H159 11.83 8.00 16.80; C160 8.06 8.00 17.27; H161 8.42 7.11 17.78; H162 8.41 8.90 17.78; H163 6.97 7.99 17.25", "the saddle": "Ge11 8.90 8.00 15.17; Ge12 11.45 8.00 15.66; Ge23 8.10 5.97 14.06; Ge24 11.88 6.10 14.12; Ge27 8.10 10.03 14.06; Ge28 11.88 9.90 14.12; H159 9.84 8.00 16.70; C160 8.45 8.00 17.29; H161 8.71 7.09 17.84; H162 8.69 8.91 17.83; H163 7.37 7.98 17.12", "the path's end": "Ge11 9.09 8.00 15.05; Ge12 11.52 8.00 15.83; Ge23 8.09 6.00 14.07; Ge24 11.89 6.15 14.14; Ge27 8.09 10.00 14.07; Ge28 11.90 9.85 14.14; H159 8.65 7.98 17.61; C160 7.56 8.00 17.69; H161 7.25 7.11 18.24; H162 7.27 8.91 18.21; H163 7.06 7.98 16.72"}, "run_times": ["relaxations with the learned potential PET-MAD and D3(BJ) (163 atoms): 30 s on 8 vCPUs (AMD EPYC).", "search for the step's paths with the learned potential PET-MAD and D3(BJ) (163 atoms): 1,864 s on 16 vCPUs (Intel Xeon).", "r²SCAN+rVV10 relaxation in our DFT code, with the learned potential PET-MAD choosing the steps, 4 runs (158 to 163 atoms): 143 to 510 s each on 16 vCPUs (AMD EPYC, Intel Xeon).", "r²SCAN+rVV10 single point in our DFT code, with a search for lower electronic states, 8 runs (158 to 163 atoms): 265 to 3,586 s each on 16 vCPUs (AMD EPYC, Intel Xeon).", "r²SCAN+rVV10 search for saddles and their ends in our DFT code, with the learned potential PET-MAD choosing the steps (163 atoms): 1,234 s on 16 vCPUs (AMD EPYC).", "r²SCAN+rVV10 relaxation of a molecule in our DFT code, with the learned potential PET-MAD choosing the steps (5 atoms): 16 s on 8 vCPUs (AMD EPYC).", "r²SCAN+rVV10 single point of a molecule in our DFT code, with a search for lower electronic states, 2 runs (5 atoms): 16 to 25 s each on 8 vCPUs (AMD EPYC, AMD EPYC 9755).", "rev-vdW-DF2 single point of a molecule in our DFT code, with a search for lower electronic states (5 atoms): 19 s on 8 vCPUs (AMD EPYC 9755).", "RPBE single point of a molecule in our DFT code, with a search for lower electronic states (5 atoms): 7 s on 8 vCPUs (AMD EPYC).", "HSE06-D3(BJ) single point of a molecule in our DFT code, with a search for lower electronic states (5 atoms): 19 s on 8 vCPUs (AMD EPYC 9755).", "rev-vdW-DF2 single point in our DFT code, with a search for lower electronic states (163 atoms): 573 s on 16 vCPUs (Intel Xeon).", "RPBE single point in our DFT code, with a search for lower electronic states (163 atoms): 652 s on 16 vCPUs (Intel Xeon).", "HSE06-D3(BJ) single point in our DFT code, with a search for lower electronic states (163 atoms): 44 s on one H100.", "r²SCAN+rVV10 single point in our DFT code, with a search for lower electronic states (163 atoms): 500 s on 60 vCPUs (AMD EPYC).", "rev-vdW-DF2 single points on 4 structures in our DFT code, with a search for lower electronic states (163 atoms): 1,104 s on 16 vCPUs (Intel Xeon 6975P-C).", "RPBE single points on 4 structures in our DFT code, with a search for lower electronic states (163 atoms): 1,960 s on 16 vCPUs (Intel Xeon).", "HSE06-D3(BJ) single points on 4 structures in our DFT code, with a search for lower electronic states (163 atoms): 186 s on one H100.", "r²SCAN+rVV10 single points on 4 structures in our DFT code, with a search for lower electronic states (163 atoms): 1,926 s on 60 vCPUs (AMD EPYC).", "r²SCAN+rVV10 force constants by finite differences in our DFT code, 5 runs (158 to 163 atoms): 981 to 3,619 s each on 16 vCPUs (AMD EPYC, AMD EPYC 9755, Intel Xeon, Intel Xeon 6975P-C).", "r²SCAN+rVV10 force constants by finite differences in our DFT code (5 atoms): 89 s on 8 vCPUs (AMD EPYC 9755).", "single points of a molecule or a capped cluster in HSE06-D3(BJ), ωB97M-V, r²SCAN+rVV10, in a triple-zeta basis, in our DFT code, 4 runs (26 atoms): 37 to 61 s each on 16 vCPUs (Intel Xeon, Intel Xeon 6975P-C).", "single points of a molecule or a capped cluster in HSE06-D3(BJ), ωB97M-V, r²SCAN+rVV10, in a triple-zeta basis, in our DFT code, 2 runs (5 to 21 atoms): 10 to 59 s each on 8 vCPUs (AMD EPYC 9755, Intel Xeon)."]}